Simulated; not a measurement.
{"material": "amorphous Ho₀.₇Ti₀.₃O₁.₂N₀.₃ on GaN", "family": "amorphous insulators on GaN and silicon carbide", "design": {"channel": "GaN", "host": "Ho", "guest": "Ti", "share": 0.3, "nitrogen": 0.2}, "what": "one periodic stack of amorphous Ho₀.₇Ti₀.₃O₁.₂N₀.₃ and GaN(0001), with two interfaces", "formula": "Ga120Ho30Ti13H18N134O59", "method": "Quenched from the melt with the learned potential PET-MAD, and partly relaxed in r²SCAN (our DFT code) with the channel's inner planes held. The barriers use this stack's line-up, HSE06 edges for the channel, and dielectric-dependent PBE0 edges for the vibrating glass. The channel is two mirrored halves, whose backs are capped with hydrogen and face each other across a gap.", "check_against_measurements": {"summary": "Barriers for holes were compared with 18 photoemission values from three groups, mostly of simple oxides on GaN. A change of insulator within one group's values was 0.63 eV off, against 1.03 eV for predicting no change, but among the metal oxides alone it was hardly better than predicting no change. Barriers for electrons failed the same check (1.6 eV off, no better than no change), and oxynitrides, the interface's own dipole and the other properties are unchecked.", "properties": {"barrier for holes": {"bar": "missed, with an error in a change of 0.63 eV, where 0.5 was allowed and predicting no change gives 1.03", "least_change_taken_as_resolved": "0.65 eV"}}, "failed": {"barrier for electrons": "an error in a change of 1.63 eV, against a bar of 0.50 and 1.60 for predicting no change"}}, "known_limit": "Against 12 measured cases on GaN and SiC, ten of this method's conduction edges were within about 0.8 eV, as often high as low. MgO's was about 3 eV too low, and that of an oxide of Al and Ti 1.5 eV too high. So a change in the barrier for electrons between insulators was no better than predicting none. Where our DFT code holds a lanthanide's 4f shell in the core, it uses pslibrary's PAW files with an added f projector. That projector was set by agreement with VASP, so a repeat in VASP isn't wholly independent.", "caveats": ["The learned potential treated Ho as Y. DFT has Ho with its 4f shell in the core, so the edges leave out any 4f levels.", "By our own rule, a cell is partly crystallised if its cations' strongest Bragg peak is over half a perfect crystal's. Glassy ones have 0.15 to 0.4 of it, and some lie between.", "The hybrid's gaps of these glasses can miss those of real films by about 2 eV either way. Silica's is 9.9 eV against a measured 8.9 (Afanas'ev and Stesmans, 2000), and MgO's barriers on GaN are 2.3 eV for holes and 0.1 for electrons, against a measured 1.2 and 2.8 (Supardan and colleagues, 2019)."], "quench_ps": 13.8, "partly_crystallised": false, "strongest_bragg_peak_of_the_cations": 0.327, "barriers_ev": {"electrons": 0.895, "holes": 0.242}, "r2scan_gap_at_one_k_point_ev": 1.445, "largest_force_left_ev_angstrom": 0.074, "structure_from_learned_potential": {"lattice_angstrom": [[9.567, 5.524, 0.0], [-9.567, 5.524, 0.0], [0.0, 0.0, 45.949]], "sites_fractional": [["Ga", 0.9965, 0.5001, 0.612], ["Ga", 0.1666, 0.834, 0.6097], ["Ga", 0.0007, 0.0003, 0.6076], ["Ga", 0.1667, 0.3343, 0.6117], ["Ga", 0.3289, 0.6612, 0.6126], ["Ga", 0.3279, 0.1647, 0.6058], ["Ga", 0.4951, 0.5015, 0.61], ["Ga", 0.6666, 0.8319, 0.6101], ["Ga", 0.5002, 0.0025, 0.6118], ["Ga", 0.6655, 0.3327, 0.6121], ["Ga", 0.8288, 0.665, 0.6103], ["Ga", 0.8352, 0.1648, 0.6116], ["N", 0.165, 0.6661, 0.5974], ["N", 0.3339, 0.9984, 0.5959], ["N", 0.1626, 0.1694, 0.5947], ["N", 0.3303, 0.4993, 0.596], ["N", 0.4978, 0.8323, 0.5982], ["N", 0.5001, 0.3349, 0.5973], ["N", 0.6634, 0.6653, 0.5962], ["N", 0.8314, 0.9978, 0.5963], ["N", 0.6681, 0.168, 0.5976], ["N", 0.8293, 0.4985, 0.5972], ["N", 0.9974, 0.8294, 0.5964], ["N", 0.9993, 0.3344, 0.598], ["Ga", 0.1667, 0.666, 0.5546], ["Ga", 0.3338, 0.9988, 0.5535], ["Ga", 0.1658, 0.168, 0.553], ["Ga", 0.3327, 0.5, 0.5541], ["Ga", 0.4993, 0.833, 0.5549], ["Ga", 0.5015, 0.3347, 0.5541], ["Ga", 0.6663, 0.6666, 0.5538], ["Ga", 0.8326, 0.9999, 0.5538], ["Ga", 0.667, 0.1671, 0.5548], ["Ga", 0.833, 0.4994, 0.5545], ["Ga", 0.9996, 0.8321, 0.5538], ["Ga", 0.0002, 0.3336, 0.5549], ["N", 0.0, 0.5, 0.5402], ["N", 0.1667, 0.8333, 0.5402], ["N", 0.0, 0.0, 0.5402], ["N", 0.1667, 0.3333, 0.5402], ["N", 0.3333, 0.6667, 0.5402], ["N", 0.3333, 0.1667, 0.5402], ["N", 0.5, 0.5, 0.5402], ["N", 0.6667, 0.8333, 0.5402], ["N", 0.5, 0.0, 0.5402], ["N", 0.6667, 0.3333, 0.5402], ["N", 0.8333, 0.6667, 0.5402], ["N", 0.8333, 0.1667, 0.5402], ["Ga", 0.0, 0.5, 0.4976], ["Ga", 0.1667, 0.8333, 0.4976], ["Ga", 0.0, 0.0, 0.4976], ["Ga", 0.1667, 0.3333, 0.4976], ["Ga", 0.3333, 0.6667, 0.4976], ["Ga", 0.3333, 0.1667, 0.4976], ["Ga", 0.5, 0.5, 0.4976], ["Ga", 0.6667, 0.8333, 0.4976], ["Ga", 0.5, 0.0, 0.4976], ["Ga", 0.6667, 0.3333, 0.4976], ["Ga", 0.8333, 0.6667, 0.4976], ["Ga", 0.8333, 0.1667, 0.4976], ["N", 0.1667, 0.6667, 0.4836], ["N", 0.3333, 1.0, 0.4836], ["N", 0.1667, 0.1667, 0.4836], ["N", 0.3333, 0.5, 0.4836], ["N", 0.5, 0.8333, 0.4836], ["N", 0.5, 0.3333, 0.4836], ["N", 0.6667, 0.6667, 0.4836], ["N", 0.8333, 1.0, 0.4836], ["N", 0.6667, 0.1667, 0.4836], ["N", 0.8333, 0.5, 0.4836], ["N", 0.0, 0.8333, 0.4836], ["N", 1.0, 0.3333, 0.4836], ["Ga", 0.1667, 0.6667, 0.4411], ["Ga", 0.3333, 1.0, 0.4411], ["Ga", 0.1667, 0.1667, 0.4411], ["Ga", 0.3333, 0.5, 0.4411], ["Ga", 0.5, 0.8333, 0.4411], ["Ga", 0.5, 0.3333, 0.4411], ["Ga", 0.6667, 0.6667, 0.4411], ["Ga", 0.8333, 1.0, 0.4411], ["Ga", 0.6667, 0.1667, 0.4411], ["Ga", 0.8333, 0.5, 0.4411], ["Ga", 0.0, 0.8333, 0.4411], ["Ga", 1.0, 0.3333, 0.4411], ["N", 0.0, 0.5, 0.4271], ["N", 0.1667, 0.8333, 0.4271], ["N", 0.0, 0.0, 0.4271], ["N", 0.1667, 0.3333, 0.4271], ["N", 0.3333, 0.6667, 0.4271], ["N", 0.3333, 0.1667, 0.4271], ["N", 0.5, 0.5, 0.4271], ["N", 0.6667, 0.8333, 0.4271], ["N", 0.5, 0.0, 0.4271], ["N", 0.6667, 0.3333, 0.4271], ["N", 0.8333, 0.6667, 0.4271], ["N", 0.8333, 0.1667, 0.4271], ["Ga", 0.0, 0.5, 0.3845], ["Ga", 0.1667, 0.8333, 0.3845], ["Ga", 0.0, 0.0, 0.3845], ["Ga", 0.1667, 0.3333, 0.3845], ["Ga", 0.3333, 0.6667, 0.3845], ["Ga", 0.3333, 0.1667, 0.3845], ["Ga", 0.5, 0.5, 0.3845], ["Ga", 0.6667, 0.8333, 0.3845], ["Ga", 0.5, 0.0, 0.3845], ["Ga", 0.6667, 0.3333, 0.3845], ["Ga", 0.8333, 0.6667, 0.3845], ["Ga", 0.8333, 0.1667, 0.3845], ["N", 0.1667, 0.6667, 0.3706], ["N", 0.3333, 1.0, 0.3706], ["N", 0.1667, 0.1667, 0.3706], ["N", 0.3333, 0.5, 0.3706], ["N", 0.5, 0.8333, 0.3706], ["N", 0.5, 0.3333, 0.3706], ["N", 0.6667, 0.6667, 0.3706], ["N", 0.8333, 1.0, 0.3706], ["N", 0.6667, 0.1667, 0.3706], ["N", 0.8333, 0.5, 0.3706], ["N", 0.0, 0.8333, 0.3706], ["N", 1.0, 0.3333, 0.3706], ["H", 0.3333, 1.0, 0.3484], ["H", 0.1667, 0.1667, 0.3484], ["H", 0.3333, 0.5, 0.3484], ["H", 0.5, 0.8333, 0.3484], ["H", 0.6667, 0.6667, 0.3484], ["H", 0.6667, 0.1667, 0.3484], ["H", 0.8333, 0.5, 0.3484], ["H", 0.0, 0.8333, 0.3484], ["H", 1.0, 0.3333, 0.3484], ["Ga", 0.993, 0.503, 0.0], ["Ga", 0.162, 0.8297, 0.0015], ["Ga", 0.0102, 0.0096, 0.9988], ["Ga", 0.1594, 0.3379, 0.001], ["Ga", 0.3306, 0.6654, 0.0023], ["Ga", 0.333, 0.1641, 0.9996], ["Ga", 0.4907, 0.494, 0.9994], ["Ga", 0.6621, 0.8367, 0.9987], ["Ga", 0.4889, 0.9929, 0.9963], ["Ga", 0.6661, 0.3348, 0.007], ["Ga", 0.8263, 0.6787, 0.9935], ["Ga", 0.8286, 0.1654, 0.9981], ["N", 0.1612, 0.662, 0.015], ["N", 0.3301, 0.9981, 0.0138], ["N", 0.1729, 0.1763, 0.014], ["N", 0.3283, 0.4983, 0.0149], ["N", 0.4974, 0.8364, 0.0142], ["N", 0.4975, 0.3317, 0.0142], ["N", 0.6577, 0.6657, 0.0124], ["N", 0.8346, 0.0018, 0.0125], ["N", 0.6589, 0.1619, 0.0126], ["N", 0.8284, 0.5085, 0.0129], ["N", 0.9975, 0.8363, 0.0131], ["N", 0.9904, 0.3333, 0.0142], ["Ga", 0.1661, 0.6659, 0.0571], ["Ga", 0.3335, 0.9997, 0.0562], ["Ga", 0.1673, 0.1676, 0.0565], ["Ga", 0.3329, 0.4997, 0.057], ["Ga", 0.5005, 0.8344, 0.0564], ["Ga", 0.498, 0.3334, 0.0573], ["Ga", 0.6665, 0.667, 0.0552], ["Ga", 0.8338, 0.9999, 0.0556], ["Ga", 0.6655, 0.1637, 0.0564], ["Ga", 0.8348, 0.5039, 0.0564], ["Ga", 0.999, 0.8335, 0.0556], ["Ga", 0.9986, 0.3332, 0.0565], ["N", 0.0, 0.5, 0.0705], ["N", 0.1667, 0.8333, 0.0705], ["N", 0.0, 0.0, 0.0705], ["N", 0.1667, 0.3333, 0.0705], ["N", 0.3333, 0.6667, 0.0705], ["N", 0.3333, 0.1667, 0.0705], ["N", 0.5, 0.5, 0.0705], ["N", 0.6667, 0.8333, 0.0705], ["N", 0.5, 0.0, 0.0705], ["N", 0.6667, 0.3333, 0.0705], ["N", 0.8333, 0.6667, 0.0705], ["N", 0.8333, 0.1667, 0.0705], ["Ga", 0.0, 0.5, 0.113], ["Ga", 0.1667, 0.8333, 0.113], ["Ga", 0.0, 0.0, 0.113], ["Ga", 0.1667, 0.3333, 0.113], ["Ga", 0.3333, 0.6667, 0.113], ["Ga", 0.3333, 0.1667, 0.113], ["Ga", 0.5, 0.5, 0.113], ["Ga", 0.6667, 0.8333, 0.113], ["Ga", 0.5, 0.0, 0.113], ["Ga", 0.6667, 0.3333, 0.113], ["Ga", 0.8333, 0.6667, 0.113], ["Ga", 0.8333, 0.1667, 0.113], ["N", 0.1667, 0.6667, 0.127], ["N", 0.3333, 1.0, 0.127], ["N", 0.1667, 0.1667, 0.127], ["N", 0.3333, 0.5, 0.127], ["N", 0.5, 0.8333, 0.127], ["N", 0.5, 0.3333, 0.127], ["N", 0.6667, 0.6667, 0.127], ["N", 0.8333, 1.0, 0.127], ["N", 0.6667, 0.1667, 0.127], ["N", 0.8333, 0.5, 0.127], ["N", 0.0, 0.8333, 0.127], ["N", 1.0, 0.3333, 0.127], ["Ga", 0.1667, 0.6667, 0.1696], ["Ga", 0.3333, 1.0, 0.1696], ["Ga", 0.1667, 0.1667, 0.1696], ["Ga", 0.3333, 0.5, 0.1696], ["Ga", 0.5, 0.8333, 0.1696], ["Ga", 0.5, 0.3333, 0.1696], ["Ga", 0.6667, 0.6667, 0.1696], ["Ga", 0.8333, 1.0, 0.1696], ["Ga", 0.6667, 0.1667, 0.1696], ["Ga", 0.8333, 0.5, 0.1696], ["Ga", 0.0, 0.8333, 0.1696], ["Ga", 1.0, 0.3333, 0.1696], ["N", 0.0, 0.5, 0.1835], ["N", 0.1667, 0.8333, 0.1835], ["N", 0.0, 0.0, 0.1835], ["N", 0.1667, 0.3333, 0.1835], ["N", 0.3333, 0.6667, 0.1835], ["N", 0.3333, 0.1667, 0.1835], ["N", 0.5, 0.5, 0.1835], ["N", 0.6667, 0.8333, 0.1835], ["N", 0.5, 0.0, 0.1835], ["N", 0.6667, 0.3333, 0.1835], ["N", 0.8333, 0.6667, 0.1835], ["N", 0.8333, 0.1667, 0.1835], ["Ga", 0.0, 0.5, 0.2261], ["Ga", 0.1667, 0.8333, 0.2261], ["Ga", 0.0, 0.0, 0.2261], ["Ga", 0.1667, 0.3333, 0.2261], ["Ga", 0.3333, 0.6667, 0.2261], ["Ga", 0.3333, 0.1667, 0.2261], ["Ga", 0.5, 0.5, 0.2261], ["Ga", 0.6667, 0.8333, 0.2261], ["Ga", 0.5, 0.0, 0.2261], ["Ga", 0.6667, 0.3333, 0.2261], ["Ga", 0.8333, 0.6667, 0.2261], ["Ga", 0.8333, 0.1667, 0.2261], ["N", 0.1667, 0.6667, 0.24], ["N", 0.3333, 1.0, 0.24], ["N", 0.1667, 0.1667, 0.24], ["N", 0.3333, 0.5, 0.24], ["N", 0.5, 0.8333, 0.24], ["N", 0.5, 0.3333, 0.24], ["N", 0.6667, 0.6667, 0.24], ["N", 0.8333, 1.0, 0.24], ["N", 0.6667, 0.1667, 0.24], ["N", 0.8333, 0.5, 0.24], ["N", 0.0, 0.8333, 0.24], ["N", 1.0, 0.3333, 0.24], ["H", 0.3333, 1.0, 0.2622], ["H", 0.1667, 0.1667, 0.2622], ["H", 0.3333, 0.5, 0.2622], ["H", 0.5, 0.8333, 0.2622], ["H", 0.6667, 0.6667, 0.2622], ["H", 0.6667, 0.1667, 0.2622], ["H", 0.8333, 0.5, 0.2622], ["H", 0.0, 0.8333, 0.2622], ["H", 1.0, 0.3333, 0.2622], ["Ho", 0.5726, 0.8398, 0.8752], ["Ho", 0.6726, 0.0057, 0.7491], ["O", 0.5903, 0.1534, 0.9125], ["Ho", 0.1592, 0.6743, 0.6781], ["O", 0.0199, 0.9994, 0.6474], ["Ti", 0.6583, 0.0514, 0.9347], ["O", 0.3197, 0.1082, 0.6974], ["N", 0.2465, 0.9305, 0.91], ["Ti", 0.2979, 0.4862, 0.6772], ["Ti", 0.2157, 0.5359, 0.8974], ["O", 0.0133, 0.2, 0.7084], ["N", 0.9137, 0.2353, 0.7605], ["O", 0.6881, 0.4585, 0.8573], ["O", 0.3011, 0.1521, 0.6451], ["O", 0.9654, 0.8776, 0.901], ["O", 0.4869, 0.5083, 0.6512], ["Ho", 0.5186, 0.6459, 0.9359], ["O", 0.5158, 0.0119, 0.652], ["O", 0.6887, 0.9897, 0.7015], ["O", 0.9724, 0.6603, 0.8796], ["Ho", 0.5514, 0.1673, 0.8652], ["O", 0.3742, 0.412, 0.8335], ["O", 0.1563, 0.6492, 0.9152], ["O", 0.611, 0.653, 0.8897], ["Ti", 0.9761, 0.3467, 0.9433], ["O", 0.7759, 0.2273, 0.8551], ["O", 0.6725, 0.0094, 0.7975], ["O", 0.4037, 0.7326, 0.9078], ["O", 0.6807, 0.3153, 0.783], ["N", 0.3722, 0.2035, 0.8969], ["Ho", 0.0878, 0.9097, 0.8043], ["O", 0.5935, 0.153, 0.727], ["Ho", 0.4757, 0.4296, 0.8744], ["Ti", 0.0117, 0.1578, 0.7833], ["Ho", 0.1942, 0.4262, 0.8197], ["N", 0.8232, 0.1762, 0.9564], ["N", 0.8301, 0.721, 0.9541], ["O", 0.0029, 0.7069, 0.7751], ["O", 0.1721, 0.5022, 0.7095], ["O", 0.3476, 0.6703, 0.9622], ["Ho", 0.8337, 0.5196, 0.6829], ["O", 0.1329, 0.3561, 0.9602], ["O", 0.1843, 0.9812, 0.7547], ["O", 0.2294, 0.58, 0.7808], ["O", 0.4522, 0.1581, 0.819], ["Ti", 0.1079, 0.6406, 0.7955], ["O", 0.4467, 0.4573, 0.9605], ["Ho", 0.7224, 0.824, 0.8012], ["O", 0.9196, 0.9547, 0.7757], ["Ti", 0.9932, 0.3336, 0.725], ["O", 0.9619, 0.4882, 0.9595], ["N", 0.2043, 0.2549, 0.7774], ["O", 0.1735, 0.8559, 0.6513], ["O", 0.9832, 0.5204, 0.6514], ["Ho", 0.9221, 0.4589, 0.8646], ["O", 0.6302, 0.4954, 0.6955], ["O", 0.6748, 0.8181, 0.6517], ["Ho", 0.9685, 0.8087, 0.7346], ["Ti", 0.657, 0.658, 0.6738], ["Ho", 0.2263, 0.7963, 0.8664], ["O", 0.0875, 0.1484, 0.8966], ["O", 0.354, 0.1646, 0.9592], ["Ti", 0.6581, 0.331, 0.7451], ["Ti", 0.1629, 0.0296, 0.8889], ["O", 0.6021, 0.5586, 0.788], ["N", 0.21, 0.8032, 0.8156], ["N", 0.3201, 0.6437, 0.6536], ["N", 0.7331, 0.9974, 0.9046], ["N", 0.4669, 0.9716, 0.9541], ["O", 0.336, 0.3703, 0.7037], ["O", 0.4396, 0.8995, 0.7612], ["O", 0.8671, 0.7513, 0.8196], ["Ho", 0.4294, 0.3214, 0.7968], ["O", 0.8387, 0.1437, 0.6513], ["Ho", 0.5893, 0.5737, 0.7379], ["Ti", 0.1703, 0.0058, 0.6678], ["O", 0.7927, 0.6525, 0.6507], ["Ho", 0.2042, 0.1838, 0.729], ["Ho", 0.6957, 0.1708, 0.6778], ["O", 0.4876, 0.3192, 0.7469], ["Ho", 0.2501, 0.2692, 0.9361], ["N", 0.1905, 0.5566, 0.8596], ["Ho", 0.4425, 0.9602, 0.8086], ["Ho", 0.9018, 0.1164, 0.8692], ["Ho", 0.7966, 0.5505, 0.797], ["Ho", 0.5007, 0.831, 0.6749], ["O", 0.1453, 0.9665, 0.8524], ["N", 0.9957, 0.2087, 0.8212], ["O", 0.5934, 0.7698, 0.7567], ["Ho", 0.0072, 0.7247, 0.9285], ["O", 0.1924, 0.3513, 0.6516], ["O", 0.4846, 0.6474, 0.7013], ["N", 0.9595, 0.4883, 0.8152], ["O", 0.056, 0.984, 0.7018], ["O", 0.0078, 0.3707, 0.9029], ["Ti", 0.4015, 0.0921, 0.9269], ["Ho", 0.8149, 0.2442, 0.807], ["Ho", 0.8772, 0.9994, 0.6809], ["O", 0.7658, 0.5279, 0.7445], ["O", 0.009, 0.6901, 0.7049], ["Ho", 0.8185, 0.7216, 0.8673], ["O", 0.7723, 0.7656, 0.7053], ["N", 0.4597, 0.9386, 0.8555], ["Ho", 0.8682, 0.9341, 0.9367], ["O", 0.3308, 0.4566, 0.906], ["O", 0.6577, 0.327, 0.6537], ["O", 0.0559, 0.0621, 0.9603], ["O", 0.1726, 0.7953, 0.9626], ["O", 0.7607, 0.8923, 0.8481], ["Ho", 0.4562, 0.3114, 0.6743], ["Ti", 0.3136, 0.7896, 0.9402], ["Ho", 0.362, 0.9955, 0.7311], ["O", 0.3386, 0.8136, 0.7075], ["O", 0.8465, 0.3501, 0.7089], ["O", 0.6545, 0.8591, 0.9582], ["Ho", 0.366, 0.6879, 0.7425]]}, "structure_after_r2scan": {"lattice_angstrom": [[9.567, 5.524, 0.0], [-9.567, 5.524, 0.0], [0.0, 0.0, 45.949]], "sites_fractional": [["Ga", 0.9998, 0.4998, 0.6123], ["Ga", 0.1693, 0.833, 0.6103], ["Ga", 0.0035, 0.9992, 0.6084], ["Ga", 0.1692, 0.3338, 0.6118], ["Ga", 0.3326, 0.6604, 0.6132], ["Ga", 0.3307, 0.1642, 0.6066], ["Ga", 0.4976, 0.4996, 0.611], ["Ga", 0.6696, 0.8304, 0.611], ["Ga", 0.5034, 0.0007, 0.6125], ["Ga", 0.6685, 0.3309, 0.6127], ["Ga", 0.8308, 0.6633, 0.6108], ["Ga", 0.8381, 0.1634, 0.6124], ["N", 0.1683, 0.6658, 0.5977], ["N", 0.3367, 0.9978, 0.5964], ["N", 0.1654, 0.1683, 0.5951], ["N", 0.3336, 0.4983, 0.5963], ["N", 0.5014, 0.8315, 0.5985], ["N", 0.5029, 0.3336, 0.5976], ["N", 0.6655, 0.6639, 0.5966], ["N", 0.8343, 0.9966, 0.5968], ["N", 0.6709, 0.1665, 0.598], ["N", 0.832, 0.4974, 0.5975], ["N", 1.0, 0.8284, 0.5968], ["N", 0.0014, 0.3334, 0.5982], ["Ga", 0.1672, 0.6662, 0.5548], ["Ga", 0.3343, 0.9989, 0.5539], ["Ga", 0.1661, 0.1679, 0.5533], ["Ga", 0.3332, 0.5, 0.5543], ["Ga", 0.4997, 0.8328, 0.5552], ["Ga", 0.5018, 0.3347, 0.5544], ["Ga", 0.6664, 0.6664, 0.5542], ["Ga", 0.8328, 0.9997, 0.5542], ["Ga", 0.6674, 0.1668, 0.5551], ["Ga", 0.8331, 0.4993, 0.5548], ["Ga", 0.9999, 0.832, 0.5541], ["Ga", 0.0003, 0.3334, 0.5551], ["N", 0.0, 0.5, 0.5402], ["N", 0.1667, 0.8333, 0.5402], ["N", 0.0, 0.0, 0.5402], ["N", 0.1667, 0.3333, 0.5402], ["N", 0.3333, 0.6667, 0.5402], ["N", 0.3333, 0.1667, 0.5402], ["N", 0.5, 0.5, 0.5402], ["N", 0.6667, 0.8333, 0.5402], ["N", 0.5, 0.0, 0.5402], ["N", 0.6667, 0.3333, 0.5402], ["N", 0.8333, 0.6667, 0.5402], ["N", 0.8333, 0.1667, 0.5402], ["Ga", 0.0, 0.5, 0.4976], ["Ga", 0.1667, 0.8333, 0.4976], ["Ga", 0.0, 0.0, 0.4976], ["Ga", 0.1667, 0.3333, 0.4976], ["Ga", 0.3333, 0.6667, 0.4976], ["Ga", 0.3333, 0.1667, 0.4976], ["Ga", 0.5, 0.5, 0.4976], ["Ga", 0.6667, 0.8333, 0.4976], ["Ga", 0.5, 0.0, 0.4976], ["Ga", 0.6667, 0.3333, 0.4976], ["Ga", 0.8333, 0.6667, 0.4976], ["Ga", 0.8333, 0.1667, 0.4976], ["N", 0.1667, 0.6667, 0.4836], ["N", 0.3333, 1.0, 0.4836], ["N", 0.1667, 0.1667, 0.4836], ["N", 0.3333, 0.5, 0.4836], ["N", 0.5, 0.8333, 0.4836], ["N", 0.5, 0.3333, 0.4836], ["N", 0.6667, 0.6667, 0.4836], ["N", 0.8333, 1.0, 0.4836], ["N", 0.6667, 0.1667, 0.4836], ["N", 0.8333, 0.5, 0.4836], ["N", 0.0, 0.8333, 0.4836], ["N", 1.0, 0.3333, 0.4836], ["Ga", 0.1667, 0.6667, 0.4411], ["Ga", 0.3333, 1.0, 0.4411], ["Ga", 0.1667, 0.1667, 0.4411], ["Ga", 0.3333, 0.5, 0.4411], ["Ga", 0.5, 0.8333, 0.4411], ["Ga", 0.5, 0.3333, 0.4411], ["Ga", 0.6667, 0.6667, 0.4411], ["Ga", 0.8333, 1.0, 0.4411], ["Ga", 0.6667, 0.1667, 0.4411], ["Ga", 0.8333, 0.5, 0.4411], ["Ga", 0.0, 0.8333, 0.4411], ["Ga", 1.0, 0.3333, 0.4411], ["N", 0.0, 0.5, 0.4271], ["N", 0.1667, 0.8333, 0.4271], ["N", 0.0, 0.0, 0.4271], ["N", 0.1667, 0.3333, 0.4271], ["N", 0.3333, 0.6667, 0.4271], ["N", 0.3333, 0.1667, 0.4271], ["N", 0.5, 0.5, 0.4271], ["N", 0.6667, 0.8333, 0.4271], ["N", 0.5, 0.0, 0.4271], ["N", 0.6667, 0.3333, 0.4271], ["N", 0.8333, 0.6667, 0.4271], ["N", 0.8333, 0.1667, 0.4271], ["Ga", 0.0, 0.5, 0.3845], ["Ga", 0.1667, 0.8333, 0.3845], ["Ga", 0.0, 0.0, 0.3845], ["Ga", 0.1667, 0.3333, 0.3845], ["Ga", 0.3333, 0.6667, 0.3845], ["Ga", 0.3333, 0.1667, 0.3845], ["Ga", 0.5, 0.5, 0.3845], ["Ga", 0.6667, 0.8333, 0.3845], ["Ga", 0.5, 0.0, 0.3845], ["Ga", 0.6667, 0.3333, 0.3845], ["Ga", 0.8333, 0.6667, 0.3845], ["Ga", 0.8333, 0.1667, 0.3845], ["N", 0.1667, 0.6667, 0.3706], ["N", 0.3333, 1.0, 0.3706], ["N", 0.1667, 0.1667, 0.3706], ["N", 0.3333, 0.5, 0.3706], ["N", 0.5, 0.8333, 0.3706], ["N", 0.5, 0.3333, 0.3706], ["N", 0.6667, 0.6667, 0.3706], ["N", 0.8333, 1.0, 0.3706], ["N", 0.6667, 0.1667, 0.3706], ["N", 0.8333, 0.5, 0.3706], ["N", 0.0, 0.8333, 0.3706], ["N", 1.0, 0.3333, 0.3706], ["H", 0.3333, 1.0, 0.3484], ["H", 0.1667, 0.1667, 0.3484], ["H", 0.3333, 0.5, 0.3484], ["H", 0.5, 0.8333, 0.3484], ["H", 0.6667, 0.6667, 0.3484], ["H", 0.6667, 0.1667, 0.3484], ["H", 0.8333, 0.5, 0.3484], ["H", 0.0, 0.8333, 0.3484], ["H", 1.0, 0.3333, 0.3484], ["Ga", 0.996, 0.5033, 0.9998], ["Ga", 0.1646, 0.8293, 0.0006], ["Ga", 0.0123, 0.0099, 0.9987], ["Ga", 0.1621, 0.3379, 0.0008], ["Ga", 0.3337, 0.6659, 0.0021], ["Ga", 0.3352, 0.1646, 0.9991], ["Ga", 0.4931, 0.4949, 0.999], ["Ga", 0.665, 0.8377, 0.9983], ["Ga", 0.4914, 0.9936, 0.9962], ["Ga", 0.6683, 0.336, 0.0064], ["Ga", 0.8308, 0.6804, 0.9928], ["Ga", 0.8309, 0.1663, 0.9981], ["N", 0.1643, 0.6626, 0.0148], ["N", 0.3318, 0.9984, 0.0134], ["N", 0.1753, 0.1768, 0.0139], ["N", 0.3304, 0.4986, 0.0148], ["N", 0.5001, 0.837, 0.0141], ["N", 0.4993, 0.3322, 0.014], ["N", 0.6607, 0.6667, 0.0119], ["N", 0.8369, 0.0026, 0.0125], ["N", 0.6611, 0.163, 0.0125], ["N", 0.8315, 0.5088, 0.0126], ["N", 0.0013, 0.8371, 0.0129], ["N", 0.9934, 0.3339, 0.014], ["Ga", 0.1665, 0.6661, 0.0568], ["Ga", 0.3336, 0.9996, 0.0559], ["Ga", 0.1677, 0.1678, 0.0562], ["Ga", 0.333, 0.4997, 0.0568], ["Ga", 0.5009, 0.8345, 0.0562], ["Ga", 0.4982, 0.3333, 0.0569], ["Ga", 0.6666, 0.6671, 0.0548], ["Ga", 0.834, 0.9999, 0.0554], ["Ga", 0.6656, 0.1638, 0.0562], ["Ga", 0.835, 0.5041, 0.0562], ["Ga", 0.9995, 0.8335, 0.0554], ["Ga", 0.999, 0.3333, 0.0563], ["N", 0.0, 0.5, 0.0705], ["N", 0.1667, 0.8333, 0.0705], ["N", 0.0, 0.0, 0.0705], ["N", 0.1667, 0.3333, 0.0705], ["N", 0.3333, 0.6667, 0.0705], ["N", 0.3333, 0.1667, 0.0705], ["N", 0.5, 0.5, 0.0705], ["N", 0.6667, 0.8333, 0.0705], ["N", 0.5, 0.0, 0.0705], ["N", 0.6667, 0.3333, 0.0705], ["N", 0.8333, 0.6667, 0.0705], ["N", 0.8333, 0.1667, 0.0705], ["Ga", 0.0, 0.5, 0.113], ["Ga", 0.1667, 0.8333, 0.113], ["Ga", 0.0, 0.0, 0.113], ["Ga", 0.1667, 0.3333, 0.113], ["Ga", 0.3333, 0.6667, 0.113], ["Ga", 0.3333, 0.1667, 0.113], ["Ga", 0.5, 0.5, 0.113], ["Ga", 0.6667, 0.8333, 0.113], ["Ga", 0.5, 0.0, 0.113], ["Ga", 0.6667, 0.3333, 0.113], ["Ga", 0.8333, 0.6667, 0.113], ["Ga", 0.8333, 0.1667, 0.113], ["N", 0.1667, 0.6667, 0.127], ["N", 0.3333, 1.0, 0.127], ["N", 0.1667, 0.1667, 0.127], ["N", 0.3333, 0.5, 0.127], ["N", 0.5, 0.8333, 0.127], ["N", 0.5, 0.3333, 0.127], ["N", 0.6667, 0.6667, 0.127], ["N", 0.8333, 1.0, 0.127], ["N", 0.6667, 0.1667, 0.127], ["N", 0.8333, 0.5, 0.127], ["N", 0.0, 0.8333, 0.127], ["N", 1.0, 0.3333, 0.127], ["Ga", 0.1667, 0.6667, 0.1696], ["Ga", 0.3333, 1.0, 0.1696], ["Ga", 0.1667, 0.1667, 0.1696], ["Ga", 0.3333, 0.5, 0.1696], ["Ga", 0.5, 0.8333, 0.1696], ["Ga", 0.5, 0.3333, 0.1696], ["Ga", 0.6667, 0.6667, 0.1696], ["Ga", 0.8333, 1.0, 0.1696], ["Ga", 0.6667, 0.1667, 0.1696], ["Ga", 0.8333, 0.5, 0.1696], ["Ga", 0.0, 0.8333, 0.1696], ["Ga", 1.0, 0.3333, 0.1696], ["N", 0.0, 0.5, 0.1835], ["N", 0.1667, 0.8333, 0.1835], ["N", 0.0, 0.0, 0.1835], ["N", 0.1667, 0.3333, 0.1835], ["N", 0.3333, 0.6667, 0.1835], ["N", 0.3333, 0.1667, 0.1835], ["N", 0.5, 0.5, 0.1835], ["N", 0.6667, 0.8333, 0.1835], ["N", 0.5, 0.0, 0.1835], ["N", 0.6667, 0.3333, 0.1835], ["N", 0.8333, 0.6667, 0.1835], ["N", 0.8333, 0.1667, 0.1835], ["Ga", 0.0, 0.5, 0.2261], ["Ga", 0.1667, 0.8333, 0.2261], ["Ga", 0.0, 0.0, 0.2261], ["Ga", 0.1667, 0.3333, 0.2261], ["Ga", 0.3333, 0.6667, 0.2261], ["Ga", 0.3333, 0.1667, 0.2261], ["Ga", 0.5, 0.5, 0.2261], ["Ga", 0.6667, 0.8333, 0.2261], ["Ga", 0.5, 0.0, 0.2261], ["Ga", 0.6667, 0.3333, 0.2261], ["Ga", 0.8333, 0.6667, 0.2261], ["Ga", 0.8333, 0.1667, 0.2261], ["N", 0.1667, 0.6667, 0.24], ["N", 0.3333, 1.0, 0.24], ["N", 0.1667, 0.1667, 0.24], ["N", 0.3333, 0.5, 0.24], ["N", 0.5, 0.8333, 0.24], ["N", 0.5, 0.3333, 0.24], ["N", 0.6667, 0.6667, 0.24], ["N", 0.8333, 1.0, 0.24], ["N", 0.6667, 0.1667, 0.24], ["N", 0.8333, 0.5, 0.24], ["N", 0.0, 0.8333, 0.24], ["N", 1.0, 0.3333, 0.24], ["H", 0.3333, 1.0, 0.2622], ["H", 0.1667, 0.1667, 0.2622], ["H", 0.3333, 0.5, 0.2622], ["H", 0.5, 0.8333, 0.2622], ["H", 0.6667, 0.6667, 0.2622], ["H", 0.6667, 0.1667, 0.2622], ["H", 0.8333, 0.5, 0.2622], ["H", 0.0, 0.8333, 0.2622], ["H", 1.0, 0.3333, 0.2622], ["Ho", 0.5828, 0.8417, 0.875], ["Ho", 0.6766, 0.0024, 0.75], ["O", 0.5947, 0.1521, 0.9126], ["Ho", 0.1691, 0.6722, 0.6786], ["O", 0.0254, 0.9972, 0.6481], ["Ti", 0.663, 0.0492, 0.9345], ["O", 0.3267, 0.1044, 0.6982], ["N", 0.2486, 0.9332, 0.9094], ["Ti", 0.3042, 0.4812, 0.6772], ["Ti", 0.223, 0.5359, 0.8965], ["O", 0.0186, 0.1927, 0.7091], ["N", 0.9329, 0.2452, 0.7611], ["O", 0.6856, 0.4262, 0.8613], ["O", 0.3081, 0.1525, 0.6461], ["O", 0.9705, 0.881, 0.9004], ["O", 0.4909, 0.5003, 0.6521], ["Ho", 0.5265, 0.6462, 0.935], ["O", 0.5236, 0.0066, 0.6527], ["O", 0.6959, 0.987, 0.7023], ["O", 0.9766, 0.6607, 0.8794], ["Ho", 0.5679, 0.1742, 0.8654], ["O", 0.3893, 0.4095, 0.8335], ["O", 0.17, 0.6574, 0.9134], ["O", 0.6229, 0.6546, 0.8885], ["Ti", 0.9809, 0.3456, 0.9427], ["O", 0.7878, 0.2244, 0.8546], ["O", 0.6864, 0.0136, 0.7977], ["O", 0.4186, 0.7377, 0.9083], ["O", 0.6988, 0.3205, 0.782], ["N", 0.376, 0.2041, 0.8965], ["Ho", 0.0955, 0.9073, 0.804], ["O", 0.6, 0.1487, 0.7279], ["Ho", 0.4868, 0.4292, 0.8748], ["Ti", 0.0287, 0.1639, 0.7841], ["Ho", 0.2144, 0.4302, 0.8202], ["N", 0.8258, 0.177, 0.9563], ["N", 0.8409, 0.7241, 0.9535], ["O", 0.0176, 0.7071, 0.7752], ["O", 0.1792, 0.5003, 0.7092], ["O", 0.3558, 0.6693, 0.9621], ["Ho", 0.842, 0.5168, 0.6826], ["O", 0.1357, 0.3521, 0.96], ["O", 0.1916, 0.9769, 0.7542], ["O", 0.2443, 0.5817, 0.7821], ["O", 0.4698, 0.1606, 0.8187], ["Ti", 0.1207, 0.6412, 0.7969], ["O", 0.451, 0.4593, 0.9601], ["Ho", 0.7374, 0.8297, 0.8015], ["O", 0.9333, 0.9599, 0.7774], ["Ti", 0.0004, 0.3311, 0.7249], ["O", 0.9705, 0.4875, 0.9593], ["N", 0.2201, 0.2549, 0.7774], ["O", 0.1804, 0.8532, 0.6519], ["O", 0.9925, 0.5218, 0.6517], ["Ho", 0.9177, 0.4563, 0.865], ["O", 0.6385, 0.4915, 0.6963], ["O", 0.6807, 0.8143, 0.6525], ["Ho", 0.9786, 0.802, 0.7345], ["Ti", 0.6634, 0.6538, 0.6751], ["Ho", 0.2353, 0.7971, 0.8665], ["O", 0.0945, 0.152, 0.8975], ["O", 0.3562, 0.1649, 0.9586], ["Ti", 0.6732, 0.3333, 0.7443], ["Ti", 0.1753, 0.038, 0.8878], ["O", 0.6131, 0.5565, 0.7881], ["N", 0.2204, 0.8054, 0.8165], ["N", 0.3305, 0.6439, 0.6542], ["N", 0.7409, 0.9987, 0.9043], ["N", 0.4709, 0.9712, 0.954], ["O", 0.3382, 0.3624, 0.7032], ["O", 0.4493, 0.8972, 0.7619], ["O", 0.8753, 0.7503, 0.8193], ["Ho", 0.4457, 0.3228, 0.7966], ["O", 0.8434, 0.1404, 0.6522], ["Ho", 0.6021, 0.5744, 0.7388], ["Ti", 0.1769, 0.0038, 0.6684], ["O", 0.797, 0.6466, 0.6511], ["Ho", 0.2082, 0.1769, 0.7291], ["Ho", 0.7007, 0.1659, 0.6788], ["O", 0.5044, 0.325, 0.7469], ["Ho", 0.2554, 0.2703, 0.9355], ["N", 0.2086, 0.562, 0.8588], ["Ho", 0.4539, 0.9626, 0.8098], ["Ho", 0.911, 0.1178, 0.8688], ["Ho", 0.812, 0.5544, 0.7949], ["Ho", 0.5098, 0.8277, 0.6762], ["O", 0.1492, 0.9699, 0.8513], ["N", 0.0131, 0.2176, 0.8216], ["O", 0.6043, 0.7711, 0.7575], ["Ho", 0.0194, 0.733, 0.927], ["O", 0.1939, 0.3504, 0.6516], ["O", 0.4942, 0.644, 0.7022], ["N", 0.9656, 0.4921, 0.8163], ["O", 0.062, 0.9785, 0.7023], ["O", 0.015, 0.3754, 0.9024], ["Ti", 0.4058, 0.0918, 0.9265], ["Ho", 0.8298, 0.2488, 0.807], ["Ho", 0.8839, 0.9964, 0.682], ["O", 0.7804, 0.5361, 0.7448], ["O", 0.0172, 0.6839, 0.7052], ["Ho", 0.8341, 0.7358, 0.8674], ["O", 0.782, 0.7616, 0.7058], ["N", 0.4679, 0.9387, 0.8562], ["Ho", 0.8749, 0.934, 0.9362], ["O", 0.3417, 0.46, 0.9059], ["O", 0.6644, 0.3228, 0.6543], ["O", 0.0576, 0.0623, 0.9603], ["O", 0.178, 0.7911, 0.9621], ["O", 0.7746, 0.898, 0.8481], ["Ho", 0.464, 0.3074, 0.6756], ["Ti", 0.3228, 0.7878, 0.9401], ["Ho", 0.3709, 0.9923, 0.7318], ["O", 0.3483, 0.8112, 0.7084], ["O", 0.8487, 0.3473, 0.7096], ["O", 0.6614, 0.8598, 0.9578], ["Ho", 0.3779, 0.6882, 0.7437]]}, "definitions": "The barrier for holes is the channel's valence edge less the insulator's, and that for electrons is the insulator's conduction edge less the channel's. By our own rule, the glass's valence edge passes over one filled level for every 20 anions, which in oxides usually puts it 0.2 to 0.7 eV under the highest, and with nitrogen can put it further. Its conduction edge passes over up to as many empty levels that are spread over fewer than ten atoms.", "run_times": ["r²SCAN and HSE06 on the channel's crystal in our DFT code (4 atoms): 11 s on 16 vCPUs (Intel Xeon).", "melt, quench and vibrations of the glass with PET-MAD, 6 runs (100 atoms): 1,833 to 1,997 s each on 4 vCPUs (AMD EPYC).", "r²SCAN relaxation of the glass in our DFT code, 6 runs (100 atoms): 248 to 917 s each on 16 vCPUs (AMD EPYC, Intel Xeon).", "levels of the glass in our DFT code, once with HSE06 and twice with dielectric-dependent PBE0, 6 runs (100 atoms): 270 to 608 s each on 16 vCPUs (AMD EPYC, Intel Xeon).", "melt and quench of the insulator on the channel with PET-MAD, 10 runs (284 atoms): 1,240 to 1,895 s each on 16 vCPUs (AMD EPYC).", "r²SCAN relaxation of the stack in our DFT code, 10 runs (374 atoms): 400 to 1,281 s each on 16 vCPUs (AMD EPYC, Intel Xeon)."]}